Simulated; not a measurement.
{"formula": "V12O29", "space_group": "C2/m", "property": "relaxed structure and formation energy", "method": {"name": "r²SCAN", "program": "dft", "known_error": "On oxides and halides in our tests, it missed measured formation enthalpies by 0.07 eV per atom and volumes by 1% on average. Its competing phases and elements may have used any of our builds. Put on one zero, their energies agreed within 0.13 meV per atom in nine of ten, but about one magnetic run in fifty ended in another state."}, "notes": ["A learned potential took the relaxation's first steps, and DFT finished it. No distortion of lower symmetry was looked for, except any that an order of spins or orbitals brings, so the crystal may be unstable against one.", "The hull is built from a list of measured and predicted phases of these elements, in the same method. Most of those were relaxed by a learned potential and then loosely by DFT, which in a few left the potential's cell as it was.", "In our tests the cohesive energies of 22 transition metals missed by 0.4 eV per atom on average, and a compound carries its elements' errors in proportion.", "The states at the Fermi level are averaged over about 0.1 eV.", "A label such as V1 counts that element's sites, in the structure's order.", "The formation energy is relative to bcc V and O₂ molecules.", "Without a U, r²SCAN can turn an insulating oxide or halide with moments into a metal.", "r²SCAN can give a metal moments that are too large, or that the real one lacks, and can choose the wrong order."], "caution": "Some of these results are doubtful; see the notes after them.", "values": {"formation_energy_eV_per_atom": -2.476, "energy_above_hull_meV_per_atom": 28, "cohesive_energy_eV_per_atom": 5.85, "band_gap_eV": 0.0, "states_at_fermi_level_per_eV_per_atom": 0.12, "unenhanced_sommerfeld_coefficient_mJ_per_K2_per_mol_of_atoms": 0.29, "density_g_per_cm3": 3.59, "volume_Å3_per_atom": 12.14, "magnetic_order": "ferromagnetic", "kind_of_order_is_decided_in_this_method": false, "net_moment_μB_per_formula_unit": 2.0, "dimensions_of_bonding": 3, "is_polar": false, "nearest_neighbours_Å": {"V–O": 1.55}, "neighbours": {"V1": "6 O (1 at 1.58, 3 at 1.78 to 1.89 and 2 at 2.18 to 2.33 Å) [VO₆ octahedron, uneven bonds, angles 72 to 107°]", "V2 and V5": "5 O (1 at 1.55 and 4 at 1.83 to 2.01 Å) [distorted VO₅ square pyramid; 1 more O at 2.56 to 2.61 Å]", "V3, V4 and V6": "6 O (1 at 1.56 to 1.64, 4 at 1.85 to 2.01 and 1 at 2.33 to 2.44 Å) [VO₆ octahedron, uneven bonds, angles 72 to 108°]", "O1": "2 V at 1.78 Å (180° apart)", "O2, O7, O9, O14 and O15": "1 V at 1.55 to 1.58 Å", "O3 and O10": "4 V (2 at 1.85 to 1.87 and 2 at 2.33 to 2.44 Å, the nearest two 146 to 151° apart)", "O4, O6, O11, O12 and O13": "3 V at 1.88 to 2.01 Å", "O5": "3 V (1 at 1.83, 1 at 1.88 and 1 at 2.18 Å, the nearest two 138° apart)", "O8": "2 V at 1.64 and 1.99 Å (174° apart)"}, "shortest_distances_of_other_pairs_Å": {"V–V": 3.04}, "lowest_mixture_of_other_formulas": [{"formula": "V2O5", "space_group": "P4/n", "share_of_atoms": 0.768, "formation_energy_eV_per_atom": -2.478, "structure_is_from": "our own calculations"}, {"formula": "V6O13", "space_group": "C2/m", "share_of_atoms": 0.232, "formation_energy_eV_per_atom": -2.591, "structure_is_from": "the Materials Project"}], "energy_above_that_mixture_meV_per_atom": 28}, "structure": {"cell": {"a": 28.032, "b": 3.585, "c": 10.127, "beta": 102}, "sites": [["V", "4i", 0.0616, 0, 0.0893], ["V", "4i", 0.15, 0, 0.3463], ["V", "4i", 0.1787, 0, 0.0305], ["V", "4i", 0.3047, 0, 0.2117], ["V", "4i", 0.3923, 0, 0.4646], ["V", "4i", 0.4159, 0, 0.1425], ["O", "2a", 0, 0, 0], ["O", "4i", 0.0583, 0, 0.2431], ["O", "4i", 0.0986, 0, 0.9033], ["O", "4i", 0.1252, 0, 0.519], ["O", "4i", 0.1403, 0, 0.1621], ["O", "4i", 0.1928, 0, 0.8441], ["O", "4i", 0.2065, 0, 0.391], ["O", "4i", 0.2345, 0, 0.1209], ["O", "4i", 0.2987, 0, 0.3625], ["O", "4i", 0.3324, 0, 0.01], ["O", "4i", 0.3686, 0, 0.6346], ["O", "4i", 0.3775, 0, 0.2751], ["O", "4i", 0.4286, 0, 0.9566], ["O", "4i", 0.4488, 0, 0.5004], ["O", "4i", 0.4687, 0, 0.2295]], "relaxed_in": "r²SCAN", "before_relaxation": {"source": "a calculated one from the Materials Project", "space_group": "C2/m", "cell": {"a": 28.451, "b": 3.671, "c": 10.327, "beta": 102.33}, "sites": [["V", "4i", 0.0625, 0, 0.0862], ["V", "4i", 0.1488, 0, 0.3432], ["V", "4i", 0.1785, 0, 0.0266], ["V", "4i", 0.3025, 0, 0.2074], ["V", "4i", 0.3921, 0, 0.4679], ["V", "4i", 0.4137, 0, 0.1443], ["O", "2a", 0, 0, 0], ["O", "4i", 0.0584, 0, 0.2406], ["O", "4i", 0.0993, 0, 0.9026], ["O", "4i", 0.1246, 0, 0.5149], ["O", "4i", 0.1385, 0, 0.161], ["O", "4i", 0.1932, 0, 0.8399], ["O", "4i", 0.206, 0, 0.388], ["O", "4i", 0.2365, 0, 0.1223], ["O", "4i", 0.2984, 0, 0.3614], ["O", "4i", 0.3334, 0, 0.0247], ["O", "4i", 0.3691, 0, 0.6354], ["O", "4i", 0.3767, 0, 0.2786], ["O", "4i", 0.4289, 0, 0.961], ["O", "4i", 0.4494, 0, 0.5025], ["O", "4i", 0.4672, 0, 0.2336]]}}, "notes_on_the_results": {"notes": ["Through its 5 to 6 O, each V shares edges with 2 to 5 V, and corners with 3 to 4 V (V–O–V 106 to 180°).", "The V₂O₅ in the mixture lies 12 meV per atom below a measured form, which is in space group Pmmn (COD 2020756).", "No other structure of this formula was found to lie lower.", "The magnetic order is undecided, since the lowest states are too close to rank with confidence.", "Its Fermi level lies about 0.6 eV above a gap of about 1.2 eV, with 2 electrons between them for every 41 atoms."]}, "run_times": {"relaxation_and_ground_state": ["The learned potential PET-OMat, first guess at the structure, which DFT may not use (41 atoms): 9 s on 4 vCPUs (Intel Xeon).", "r²SCAN single point, 12 runs (41 atoms): from 42 s (60 k-points, light settings) to 2.3 min (60 k-points, spin-polarised, light settings) on 4 vCPUs, summing to 15 min.", "r²SCAN single point, 6 runs (spin-polarised): from 4 s (41 atoms, 225 k-points) to 12 s (41 atoms, 320 k-points) on one H100 GPU, summing to 43 s.", "r²SCAN single point (41 atoms, 320 k-points): 60 s on 16 vCPUs (Intel Xeon).", "r²SCAN relaxation, 3 runs (41 atoms): from 33 s (96 k-points, 7 steps) to 1.8 min (80 k-points, spin-polarised, 8 steps) on 16 vCPUs, summing to 3.9 min.", "r²SCAN single point, 2 runs (spin-polarised, light settings): 7 s (41 atoms, 60 k-points) and 27 s (82 atoms, 40 k-points) on one H100 GPU.", "r²SCAN single point (82 atoms, 30 k-points, spin-polarised, light settings): 1.8 min on 16 vCPUs (Intel Xeon).", "r²SCAN single point with band energies (41 atoms, 320 k-points, bands at 138 k-points, spin-polarised): 3.4 min on 16 vCPUs (Intel Xeon).", "r²SCAN single point with band energies (41 atoms, 320 k-points, bands at 14 k-points, spin-polarised): 6 s on one H100 GPU.", "Together these used 3.7 vCPU-hours and 83 s of an H100."]}}